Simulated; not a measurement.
{"formula": "GdPuBr6", "space_group": "C2", "property": "magnetic ground state among collinear orders", "method": {"name": "r²SCAN+rVV10", "program": "dft", "known_error": "On compounds of Ce, Yb and the actinides in our tests, it told rightly whether a magnet has a net moment or is an antiferromagnet in 29 of 41, and gave moments to 30 of 43 that have no magnetic order."}, "notes": ["The moments are spins alone, and a site's is that within a sphere whose radius is about 0.4 of its atom's shortest bond.", "The values with spin–orbit coupling rest on a further run, with no atom moved and the spins started along c. All the others leave it out. A small change in an actinide's spin doesn't show that the coupling matters little.", "A partly filled 5f shell has several states in r²SCAN, and a calculation can end in one that is up to 0.1 eV per atom above the lowest, with another gap and another ranking of the magnetic orders.", "The moments on plutonium are the spins alone, without the orbital moment, which opposes the spin and is usually as large or larger. The real moments on plutonium, and their order, may be quite different, or they may vanish. With five 5f electrons plutonium's real moment is about 1 μB at most, and with six it is zero, so a larger spin here doesn't mean a larger real moment.", "r²SCAN puts the filled 5f levels of plutonium too high and the empty ones too low, so the real gap may be much wider than r²SCAN's, as it was by 1.5 to 2 eV in our tests of three dioxides.", "With spin–orbit coupling a gap in r²SCAN+rVV10 is usually too narrow, so it needn't be nearer the real one than the gap without."], "caution": "Some of these results are doubtful; see the notes after them.", "values": {"magnetic_order": "ferrimagnetic", "kind_of_order_is_decided_in_this_method": false, "net_moment_μB_per_formula_unit": 2.0, "magnetisation_T": 0.081, "site_moments_μB": {"Gd": 6.96, "Pu": -4.79}, "with_spin_orbit": {"sizes_of_spin_moments_μB": {"Gd": 6.93, "Pu": 4.63}, "net_spin_moment_μB_per_formula_unit": 2.11}, "without_it_on_the_same_k_points": {"sizes_of_spin_moments_μB": {"Gd": 6.96, "Pu": 4.79}, "net_spin_moment_μB_per_formula_unit": 2.0}, "list_of_orders": [{"order": "spins opposed in half of the Pu–Pu pairs at 6.75 Å, all at 7.24 Å and none of the Gd–Pu pairs at 4.16 Å", "energy_meV_per_magnetic_atom": -0.6}, {"order": "spins opposed in all of the Pu–Pu pairs at 6.75 Å, all at 7.24 Å and none of the Gd–Pu pairs at 4.16 Å", "energy_meV_per_magnetic_atom": -0.5}, {"order": "spins opposed in all of the Pu–Pu pairs at 6.75 Å, half at 7.24 Å and all of the Gd–Pu pairs at 4.16 Å", "energy_meV_per_magnetic_atom": -0.4}, {"order": "parallel spins", "energy_meV_per_magnetic_atom": 0}, {"order": "the ground state's order (spins opposed in none of the Pu–Pu pairs at 6.75 Å, none at 7.24 Å and all of the Gd–Pu pairs at 4.16 Å)", "energy_meV_per_magnetic_atom": 3.0}]}, "structure": {"cell": {"a": 7.292, "b": 12.52, "c": 6.753, "beta": 111.08}, "sites": [["Gd", "2a", 0, 0, 0], ["Pu", "2a", 0, 0.6673, 0], ["Br", "4c", 0.2346, 0.8355, 0.2556], ["Br", "4c", 0.24, 0.005, 0.7519], ["Br", "4c", 0.2476, 0.6583, 0.7491]], "relaxed_in": "r²SCAN+rVV10", "starting_structure": "a calculated one from the Open Quantum Materials Database"}, "ground_state": {"method": "r²SCAN+rVV10", "program": "dft", "energy_above_hull_meV_per_atom": 40}, "notes_on_the_results": {"notes": ["By their coarse meshes of k-points, the list's energies can be several meV off.", "The magnetic order is undecided, since the lowest states are too close to rank with confidence. One of them has opposed spins and no net moment, and the values are for another. Spins are opposed in all of the Gd–Pu pairs at 4.17 Å and in all at 4.20 Å.", "This is the lowest state found from 14 collinear starts. The list's distances and energies, per Gd or Pu atom, are from rougher runs with fewer k-points, on the structure relaxed from parallel spins. With the two compared states relaxed and with the full k-points, this state lies 0.5 meV per Gd or Pu atom below parallel spins. The order that is lowest in the list ends 0.2 meV per Gd or Pu atom above this one. In the rougher runs, an opposed order at +0.9 meV per Gd or Pu atom has a gap in r²SCAN+rVV10 that is 0.05 eV wider than parallel spins'. The list leaves out further states, from −0.3 up."]}}